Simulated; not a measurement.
{"formula": "Y3MgIn2", "space_group": "P4/mmm", "property": "relaxed structure and formation energy", "method": {"name": "r²SCAN", "program": "dft", "known_error": "On alloys and other crystals with few anions or none in our tests, it missed measured formation enthalpies by 0.05 eV per atom and volumes by 1.5% on average. Its competing phases and elements may have used any of our builds. Put on one zero, their energies agreed within 0.13 meV per atom in nine of ten, but about one magnetic run in fifty ended in another state."}, "notes": ["A learned potential took the relaxation's first steps, and DFT finished it. No distortion of lower symmetry was looked for, except any that an order of spins or orbitals brings, so the crystal may be unstable against one.", "The hull is built from a list of measured and predicted phases of these elements, in the same method. Most of those were relaxed by a learned potential and then loosely by DFT, which in a few left the potential's cell as it was.", "In our tests the cohesive energies of 22 transition metals missed by 0.4 eV per atom on average, and a compound carries its elements' errors in proportion.", "The states at the Fermi level are averaged over about 0.1 eV.", "A label such as Y1 counts that element's sites, in the structure's order.", "The formation energy is relative to hcp Y (ferromagnetic in r²SCAN, unlike the real metal; the moments lower that metal by about 40 meV per Y atom), hcp Mg and tetragonal In."], "values": {"formation_energy_eV_per_atom": -0.467, "energy_above_hull_meV_per_atom": 51, "cohesive_energy_eV_per_atom": 3.61, "band_gap_eV": 0.0, "states_at_fermi_level_per_eV_per_atom": 0.55, "unenhanced_sommerfeld_coefficient_mJ_per_K2_per_mol_of_atoms": 1.31, "density_g_per_cm3": 5.4, "volume_Å3_per_atom": 26.67, "magnetic_order": "none", "dimensions_of_bonding": 3, "is_polar": false, "nearest_neighbours_Å": {"Y–In": 3.23, "Y–Mg": 3.25}, "neighbours": {"Y1": "8 In at 3.30 Å and 6 Y at 3.77 Å", "Y2": "4 In at 3.23 Å, 4 Mg at 3.25 Å and 6 Y (1 at 3.73 and 5 at 3.77 Å)", "Mg": "8 Y at 3.25 Å and 2 In at 3.69 Å", "In": "8 Y (4 at 3.23 and 4 at 3.30 Å) and 1 Mg at 3.69 Å"}, "shortest_distances_of_other_pairs_Å": {"Mg–Mg": 3.77, "In–In": 3.77}, "lowest_mixture_of_other_formulas": [{"formula": "Y3In2", "space_group": "I4/mcm", "share_of_atoms": 0.417, "formation_energy_eV_per_atom": -0.592, "structure_is_by_analogy": true}, {"formula": "Y2MgIn", "space_group": "Fm-3m", "share_of_atoms": 0.333, "formation_energy_eV_per_atom": -0.419, "structure_is_by_analogy": true}, {"formula": "YMgIn", "space_group": "P-62m", "share_of_atoms": 0.25, "formation_energy_eV_per_atom": -0.524, "structure_is_from": "the Materials Project"}], "energy_above_that_mixture_meV_per_atom": 51}, "structure": {"cell": {"a": 3.768, "c": 11.273}, "sites": [["Y", "1a", 0, 0, 0], ["Y", "2g", 0, 0, 0.3344], ["Mg", "1d", 0.5, 0.5, 0.5], ["In", "2h", 0.5, 0.5, 0.1722]], "relaxed_in": "r²SCAN", "before_relaxation": {"source": "a calculated one from the Alexandria database", "space_group": "P4/mmm", "cell": {"a": 3.764, "c": 11.333}, "sites": [["Y", "1a", 0, 0, 0], ["Y", "2g", 0, 0, 0.3361], ["Mg", "1d", 0.5, 0.5, 0.5], ["In", "2h", 0.5, 0.5, 0.1726]]}}, "notes_on_the_results": {"notes": ["Another structure of this formula, one from Alexandria in space group Cmmm, lies 24 meV per atom below the crystal. That structure has a formation energy of −0.490 eV per atom and 26.6 Å³ per atom, and is listed with 6 atoms in its primitive cell. On its own mesh of k-points, that structure's gap is zero in r²SCAN.", "No lower state came from starting with parallel or opposed spins. The first, coarse run had moments, which died in the relaxation."]}, "run_times": {"relaxation_and_ground_state": ["The learned potential PET-MAD, first guess at the structure, which DFT may not use (6 atoms): 18 s on 4 vCPUs (AMD EPYC).", "r²SCAN single point, 13 runs: from 5 s (6 atoms, 196 k-points, light settings) to 27 s (12 atoms, 98 k-points, spin-polarised, light settings) on 4 vCPUs, summing to 3.0 min.", "r²SCAN relaxation, 2 runs (6 atoms, 256 k-points, spin-polarised, 5 steps): 12 to 19 s each on 16 vCPUs.", "r²SCAN single point with band energies (6 atoms, 288 k-points, bands at 149 k-points): 18 s on 4 vCPUs (Intel Xeon).", "Together these used 23 vCPU-minutes."]}}